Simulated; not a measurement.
{"material": "amorphous Sm₀.₉Sc₀.₁O₁.₅ on 4H-SiC", "family": "amorphous insulators on GaN and silicon carbide", "design": {"channel": "4H-SiC", "host": "Sm", "guest": "Sc", "share": 0.1, "nitrogen": 0}, "what": "one periodic stack of partly crystallised Sm₀.₉Sc₀.₁O₁.₅ and 4H-SiC(0001), with two interfaces", "formula": "Sc4Sm32C120H24O66Si120", "method": "Quenched from the melt with the learned potential PET-MAD, and partly relaxed in r²SCAN (our DFT code) with the channel's inner planes held. The barriers use this stack's line-up, HSE06 edges for the channel, and dielectric-dependent PBE0 edges for the vibrating glass. The channel is two mirrored halves, whose backs are capped with hydrogen and face each other across a gap.", "check_against_measurements": {"summary": "Barriers for holes were compared with 18 photoemission values from three groups, mostly of simple oxides on GaN. A change of insulator within one group's values was 0.63 eV off, against 1.03 eV for predicting no change, but among the metal oxides alone it was hardly better than predicting no change. Barriers for electrons failed the same check (1.6 eV off, no better than no change), and oxynitrides, the interface's own dipole and the other properties are unchecked.", "properties": {"barrier for holes": {"bar": "missed, with an error in a change of 0.63 eV, where 0.5 was allowed and predicting no change gives 1.03", "least_change_taken_as_resolved": "0.65 eV"}}, "failed": {"barrier for electrons": "an error in a change of 1.63 eV, against a bar of 0.50 and 1.60 for predicting no change"}}, "known_limit": "Against 12 measured cases on GaN and SiC, ten of this method's conduction edges were within about 0.8 eV, as often high as low. MgO's was about 3 eV too low, and that of an oxide of Al and Ti 1.5 eV too high. So a change in the barrier for electrons between insulators was no better than predicting none. Where our DFT code holds a lanthanide's 4f shell in the core, it uses pslibrary's PAW files with an added f projector. That projector was set by agreement with VASP, so a repeat in VASP isn't wholly independent.", "caveats": ["The learned potential treated Sm as Y. DFT has Sm with its 4f shell in the core, so the edges leave out any 4f levels.", "By our own rule, a cell is partly crystallised if its cations' strongest Bragg peak is over half a perfect crystal's. Glassy ones have 0.15 to 0.4 of it, and some lie between.", "The hybrid's gaps of these glasses can miss those of real films by about 2 eV either way. Silica's is 9.9 eV against a measured 8.9 (Afanas'ev and Stesmans, 2000), and MgO's barriers on GaN are 2.3 eV for holes and 0.1 for electrons, against a measured 1.2 and 2.8 (Supardan and colleagues, 2019)."], "caution": "Some of these results are doubtful; see the notes after them.", "quench_ps": 13.8, "partly_crystallised": true, "strongest_bragg_peak_of_the_cations": 0.718, "barriers_ev": {"electrons": -0.803, "holes": 2.786}, "r2scan_gap_at_one_k_point_ev": 1.241, "largest_force_left_ev_angstrom": 0.053, "structure_from_learned_potential": {"lattice_angstrom": [[9.228, 5.328, 0.0], [-9.228, 5.328, 0.0], [0.0, 0.0, 44.874]], "sites_fractional": [["Si", 0.0057, 0.5028, 0.6111], ["Si", 0.1699, 0.8352, 0.6118], ["Si", 0.9971, 0.0001, 0.6123], ["Si", 0.1649, 0.3334, 0.6106], ["Si", 0.3366, 0.6717, 0.6113], ["Si", 0.3286, 0.1667, 0.6107], ["Si", 0.496, 0.4969, 0.6109], ["Si", 0.6651, 0.8325, 0.6118], ["Si", 0.5035, 0.0107, 0.6109], ["Si", 0.6696, 0.3388, 0.6092], ["Si", 0.8329, 0.667, 0.6109], ["Si", 0.8351, 0.172, 0.6119], ["C", 0.1698, 0.6699, 0.5971], ["C", 0.3331, 0.0022, 0.5969], ["C", 0.163, 0.1659, 0.5969], ["C", 0.3323, 0.5022, 0.5972], ["C", 0.5018, 0.8391, 0.5977], ["C", 0.498, 0.3322, 0.5965], ["C", 0.6651, 0.6659, 0.5972], ["C", 0.832, 0.0012, 0.598], ["C", 0.6699, 0.1717, 0.5964], ["C", 0.8382, 0.5041, 0.5967], ["C", 0.0011, 0.835, 0.598], ["C", 0.0005, 0.3352, 0.5966], ["Si", 0.1672, 0.6672, 0.5548], ["Si", 0.3331, 0.0002, 0.5548], ["Si", 0.1656, 0.1662, 0.5548], ["Si", 0.333, 0.5005, 0.5549], ["Si", 0.5004, 0.8344, 0.5551], ["Si", 0.4993, 0.3329, 0.5545], ["Si", 0.6664, 0.6666, 0.5549], ["Si", 0.8332, 0.0002, 0.5553], ["Si", 0.6673, 0.1673, 0.5545], ["Si", 0.8345, 0.5009, 0.5546], ["Si", 0.0003, 0.8338, 0.5552], ["Si", 0.9999, 0.3335, 0.5547], ["C", 0.1667, 0.5, 0.5407], ["C", 0.3333, 0.8333, 0.5407], ["C", 0.1667, 1.0, 0.5407], ["C", 0.3333, 0.3333, 0.5407], ["C", 0.5, 0.6667, 0.5407], ["C", 0.5, 0.1667, 0.5407], ["C", 0.6667, 0.5, 0.5407], ["C", 0.8333, 0.8333, 0.5407], ["C", 0.6667, 1.0, 0.5407], ["C", 0.8333, 0.3333, 0.5407], ["C", 0.0, 0.6667, 0.5407], ["C", 0.0, 0.1667, 0.5407], ["Si", 0.1667, 0.5, 0.4985], ["Si", 0.3333, 0.8333, 0.4985], ["Si", 0.1667, 1.0, 0.4985], ["Si", 0.3333, 0.3333, 0.4985], ["Si", 0.5, 0.6667, 0.4985], ["Si", 0.5, 0.1667, 0.4985], ["Si", 0.6667, 0.5, 0.4985], ["Si", 0.8333, 0.8333, 0.4985], ["Si", 0.6667, 1.0, 0.4985], ["Si", 0.8333, 0.3333, 0.4985], ["Si", 0.0, 0.6667, 0.4985], ["Si", 0.0, 0.1667, 0.4985], ["C", 0.1667, 0.6667, 0.4844], ["C", 0.3333, 0.0, 0.4844], ["C", 0.1667, 0.1667, 0.4844], ["C", 0.3333, 0.5, 0.4844], ["C", 0.5, 0.8333, 0.4844], ["C", 0.5, 0.3333, 0.4844], ["C", 0.6667, 0.6667, 0.4844], ["C", 0.8333, 0.0, 0.4844], ["C", 0.6667, 0.1667, 0.4844], ["C", 0.8333, 0.5, 0.4844], ["C", 0.0, 0.8333, 0.4844], ["C", 0.0, 0.3333, 0.4844], ["Si", 0.1667, 0.6667, 0.4423], ["Si", 0.3333, 0.0, 0.4423], ["Si", 0.1667, 0.1667, 0.4423], ["Si", 0.3333, 0.5, 0.4423], ["Si", 0.5, 0.8333, 0.4423], ["Si", 0.5, 0.3333, 0.4423], ["Si", 0.6667, 0.6667, 0.4423], ["Si", 0.8333, 0.0, 0.4423], ["Si", 0.6667, 0.1667, 0.4423], ["Si", 0.8333, 0.5, 0.4423], ["Si", 0.0, 0.8333, 0.4423], ["Si", 0.0, 0.3333, 0.4423], ["C", 1.0, 0.5, 0.4285], ["C", 0.1667, 0.8333, 0.4285], ["C", 0.0, 0.0, 0.4285], ["C", 0.1667, 0.3333, 0.4285], ["C", 0.3333, 0.6667, 0.4285], ["C", 0.3333, 0.1667, 0.4285], ["C", 0.5, 0.5, 0.4285], ["C", 0.6667, 0.8333, 0.4285], ["C", 0.5, 1.0, 0.4285], ["C", 0.6667, 0.3333, 0.4285], ["C", 0.8333, 0.6667, 0.4285], ["C", 0.8333, 0.1667, 0.4285], ["Si", 1.0, 0.5, 0.3863], ["Si", 0.1667, 0.8333, 0.3863], ["Si", 0.0, 0.0, 0.3863], ["Si", 0.1667, 0.3333, 0.3863], ["Si", 0.3333, 0.6667, 0.3863], ["Si", 0.3333, 0.1667, 0.3863], ["Si", 0.5, 0.5, 0.3863], ["Si", 0.6667, 0.8333, 0.3863], ["Si", 0.5, 1.0, 0.3863], ["Si", 0.6667, 0.3333, 0.3863], ["Si", 0.8333, 0.6667, 0.3863], ["Si", 0.8333, 0.1667, 0.3863], ["C", 0.1667, 0.6667, 0.3722], ["C", 0.3333, 0.0, 0.3722], ["C", 0.1667, 0.1667, 0.3722], ["C", 0.3333, 0.5, 0.3722], ["C", 0.5, 0.8333, 0.3722], ["C", 0.5, 0.3333, 0.3722], ["C", 0.6667, 0.6667, 0.3722], ["C", 0.8333, 0.0, 0.3722], ["C", 0.6667, 0.1667, 0.3722], ["C", 0.8333, 0.5, 0.3722], ["C", 0.0, 0.8333, 0.3722], ["C", 0.0, 0.3333, 0.3722], ["H", 0.1667, 0.6667, 0.3484], ["H", 0.3333, 0.0, 0.3484], ["H", 0.1667, 0.1667, 0.3484], ["H", 0.3333, 0.5, 0.3484], ["H", 0.5, 0.8333, 0.3484], ["H", 0.5, 0.3333, 0.3484], ["H", 0.6667, 0.6667, 0.3484], ["H", 0.8333, 0.0, 0.3484], ["H", 0.6667, 0.1667, 0.3484], ["H", 0.8333, 0.5, 0.3484], ["H", 0.0, 0.8333, 0.3484], ["H", 0.0, 0.3333, 0.3484], ["Si", 0.0018, 0.5012, 0.9989], ["Si", 0.1677, 0.8339, 0.0004], ["Si", 0.9999, 0.999, 0.9986], ["Si", 0.1668, 0.3343, 0.0003], ["Si", 0.3325, 0.6697, 0.0003], ["Si", 0.3337, 0.1703, 0.0002], ["Si", 0.4998, 0.5011, 0.0004], ["Si", 0.6657, 0.8312, 0.9992], ["Si", 0.4984, 0.0025, 0.9987], ["Si", 0.6688, 0.3361, 0.9987], ["Si", 0.8336, 0.6682, 0.0004], ["Si", 0.833, 0.1679, 0.9997], ["C", 0.1666, 0.6675, 0.0141], ["C", 0.3332, 0.002, 0.0137], ["C", 0.1651, 0.1665, 0.0138], ["C", 0.3333, 0.5024, 0.0139], ["C", 0.5001, 0.8359, 0.0131], ["C", 0.5021, 0.3354, 0.0137], ["C", 0.6663, 0.6665, 0.0143], ["C", 0.8335, 0.9998, 0.013], ["C", 0.6655, 0.1679, 0.0132], ["C", 0.8344, 0.5009, 0.0134], ["C", 0.0012, 0.8347, 0.0138], ["C", 0.0002, 0.3342, 0.0138], ["Si", 0.1664, 0.6665, 0.0561], ["Si", 0.3335, 0.0004, 0.0559], ["Si", 0.1659, 0.1663, 0.0559], ["Si", 0.3333, 0.5006, 0.0561], ["Si", 0.5002, 0.8341, 0.0557], ["Si", 0.5008, 0.3338, 0.0559], ["Si", 0.6665, 0.6666, 0.0561], ["Si", 0.8336, 1.0, 0.0555], ["Si", 0.6662, 0.1669, 0.0556], ["Si", 0.8333, 0.4998, 0.0557], ["Si", 0.0003, 0.8338, 0.056], ["Si", 0.9999, 0.3334, 0.0559], ["C", 0.1667, 0.5, 0.07], ["C", 0.3333, 0.8333, 0.07], ["C", 0.1667, 1.0, 0.07], ["C", 0.3333, 0.3333, 0.07], ["C", 0.5, 0.6667, 0.07], ["C", 0.5, 0.1667, 0.07], ["C", 0.6667, 0.5, 0.07], ["C", 0.8333, 0.8333, 0.07], ["C", 0.6667, 1.0, 0.07], ["C", 0.8333, 0.3333, 0.07], ["C", 0.0, 0.6667, 0.07], ["C", 0.0, 0.1667, 0.07], ["Si", 0.1667, 0.5, 0.1122], ["Si", 0.3333, 0.8333, 0.1122], ["Si", 0.1667, 1.0, 0.1122], ["Si", 0.3333, 0.3333, 0.1122], ["Si", 0.5, 0.6667, 0.1122], ["Si", 0.5, 0.1667, 0.1122], ["Si", 0.6667, 0.5, 0.1122], ["Si", 0.8333, 0.8333, 0.1122], ["Si", 0.6667, 1.0, 0.1122], ["Si", 0.8333, 0.3333, 0.1122], ["Si", 0.0, 0.6667, 0.1122], ["Si", 0.0, 0.1667, 0.1122], ["C", 0.1667, 0.6667, 0.1263], ["C", 0.3333, 0.0, 0.1263], ["C", 0.1667, 0.1667, 0.1263], ["C", 0.3333, 0.5, 0.1263], ["C", 0.5, 0.8333, 0.1263], ["C", 0.5, 0.3333, 0.1263], ["C", 0.6667, 0.6667, 0.1263], ["C", 0.8333, 0.0, 0.1263], ["C", 0.6667, 0.1667, 0.1263], ["C", 0.8333, 0.5, 0.1263], ["C", 0.0, 0.8333, 0.1263], ["C", 0.0, 0.3333, 0.1263], ["Si", 0.1667, 0.6667, 0.1683], ["Si", 0.3333, 0.0, 0.1683], ["Si", 0.1667, 0.1667, 0.1683], ["Si", 0.3333, 0.5, 0.1683], ["Si", 0.5, 0.8333, 0.1683], ["Si", 0.5, 0.3333, 0.1683], ["Si", 0.6667, 0.6667, 0.1683], ["Si", 0.8333, 0.0, 0.1683], ["Si", 0.6667, 0.1667, 0.1683], ["Si", 0.8333, 0.5, 0.1683], ["Si", 0.0, 0.8333, 0.1683], ["Si", 0.0, 0.3333, 0.1683], ["C", 1.0, 0.5, 0.1822], ["C", 0.1667, 0.8333, 0.1822], ["C", 0.0, 0.0, 0.1822], ["C", 0.1667, 0.3333, 0.1822], ["C", 0.3333, 0.6667, 0.1822], ["C", 0.3333, 0.1667, 0.1822], ["C", 0.5, 0.5, 0.1822], ["C", 0.6667, 0.8333, 0.1822], ["C", 0.5, 1.0, 0.1822], ["C", 0.6667, 0.3333, 0.1822], ["C", 0.8333, 0.6667, 0.1822], ["C", 0.8333, 0.1667, 0.1822], ["Si", 1.0, 0.5, 0.2244], ["Si", 0.1667, 0.8333, 0.2244], ["Si", 0.0, 0.0, 0.2244], ["Si", 0.1667, 0.3333, 0.2244], ["Si", 0.3333, 0.6667, 0.2244], ["Si", 0.3333, 0.1667, 0.2244], ["Si", 0.5, 0.5, 0.2244], ["Si", 0.6667, 0.8333, 0.2244], ["Si", 0.5, 1.0, 0.2244], ["Si", 0.6667, 0.3333, 0.2244], ["Si", 0.8333, 0.6667, 0.2244], ["Si", 0.8333, 0.1667, 0.2244], ["C", 0.1667, 0.6667, 0.2385], ["C", 0.3333, 0.0, 0.2385], ["C", 0.1667, 0.1667, 0.2385], ["C", 0.3333, 0.5, 0.2385], ["C", 0.5, 0.8333, 0.2385], ["C", 0.5, 0.3333, 0.2385], ["C", 0.6667, 0.6667, 0.2385], ["C", 0.8333, 0.0, 0.2385], ["C", 0.6667, 0.1667, 0.2385], ["C", 0.8333, 0.5, 0.2385], ["C", 0.0, 0.8333, 0.2385], ["C", 0.0, 0.3333, 0.2385], ["H", 0.1667, 0.6667, 0.2623], ["H", 0.3333, 0.0, 0.2623], ["H", 0.1667, 0.1667, 0.2623], ["H", 0.3333, 0.5, 0.2623], ["H", 0.5, 0.8333, 0.2623], ["H", 0.5, 0.3333, 0.2623], ["H", 0.6667, 0.6667, 0.2623], ["H", 0.8333, 0.0, 0.2623], ["H", 0.6667, 0.1667, 0.2623], ["H", 0.8333, 0.5, 0.2623], ["H", 0.0, 0.8333, 0.2623], ["H", 0.0, 0.3333, 0.2623], ["O", 0.0649, 0.3025, 0.8212], ["O", 0.2693, 0.0273, 0.8106], ["Sm", 0.2385, 0.0245, 0.7565], ["Sm", 0.539, 0.429, 0.7514], ["O", 0.8237, 0.856, 0.8109], ["Sm", 0.0827, 0.2982, 0.7444], ["O", 0.3362, 0.1811, 0.964], ["O", 0.2558, 0.0285, 0.9131], ["O", 0.3224, 0.2629, 0.7648], ["O", 0.6957, 0.9608, 0.7678], ["O", 0.9253, 0.6201, 0.7042], ["Sm", 0.657, 0.1263, 0.7434], ["O", 0.2423, 0.3627, 0.7076], ["O", 0.0198, 0.5022, 0.6476], ["Sm", 0.6487, 0.6283, 0.6774], ["O", 0.8286, 0.1705, 0.9634], ["O", 0.66, 0.8229, 0.6485], ["O", 0.6767, 0.3521, 0.6456], ["O", 0.951, 0.1046, 0.7144], ["O", 0.9883, 0.8015, 0.8515], ["Sm", 0.2057, 0.5456, 0.8103], ["Sm", 0.1634, 0.173, 0.932], ["O", 0.8108, 0.0423, 0.8578], ["Sm", 0.0627, 0.6159, 0.7384], ["Sm", 0.77, 0.9913, 0.9306], ["O", 0.8889, 0.3512, 0.8763], ["O", 0.4211, 0.7599, 0.8044], ["O", 0.19, 0.1651, 0.8593], ["Sm", 0.8561, 0.3512, 0.9311], ["O", 0.6143, 0.2828, 0.7661], ["Sm", 0.4357, 0.4746, 0.8738], ["O", 0.5602, 0.6476, 0.7577], ["O", 0.4879, 0.4855, 0.6469], ["O", 0.6718, 0.3372, 0.9614], ["O", 0.8306, 0.6652, 0.6478], ["Sm", 0.4566, 0.987, 0.8097], ["Sm", 0.848, 0.4109, 0.6809], ["O", 0.414, 0.9664, 0.7595], ["O", 0.0117, 0.4192, 0.712], ["O", 0.1601, 0.7502, 0.8957], ["Sm", 0.5059, 0.2376, 0.6758], ["O", 0.7368, 0.5646, 0.7944], ["Sm", 0.0402, 0.2557, 0.8714], ["Sc", 0.6822, 0.1351, 0.8667], ["O", 0.992, 0.9964, 0.6495], ["O", 0.8361, 0.1799, 0.6482], ["Sm", 0.2302, 0.9816, 0.8642], ["Sm", 0.0042, 0.7985, 0.9308], ["Sm", 0.856, 0.906, 0.7478], ["Sm", 0.786, 0.378, 0.7981], ["Sm", 0.8534, 0.094, 0.8046], ["O", 0.2348, 0.3901, 0.9018], ["Sm", 0.0064, 0.8194, 0.6795], ["Sm", 0.6668, 0.5992, 0.9284], ["Sm", 0.9733, 0.5935, 0.8704], ["O", 0.9684, 0.16, 0.9137], ["Sm", 0.7668, 0.0053, 0.6806], ["O", 0.0036, 0.994, 0.9615], ["Sm", 0.4413, 0.7647, 0.7491], ["O", 0.6635, 0.8227, 0.9631], ["O", 0.0247, 0.8075, 0.7636], ["O", 0.4837, 0.0017, 0.9618], ["O", 0.4897, 0.6374, 0.9099], ["O", 0.3169, 0.1655, 0.6474], ["O", 0.1614, 0.3284, 0.647], ["O", 0.0038, 0.4985, 0.9628], ["O", 0.5059, 0.0335, 0.6473], ["O", 0.5251, 0.3806, 0.9042], ["Sc", 0.9337, 0.7394, 0.805], ["O", 0.8108, 0.822, 0.7022], ["O", 0.2588, 0.7018, 0.7124], ["O", 0.1778, 0.8351, 0.6487], ["O", 0.2004, 0.5416, 0.7644], ["O", 0.6699, 0.2058, 0.6995], ["O", 0.1703, 0.8268, 0.9635], ["O", 0.8356, 0.6758, 0.9642], ["O", 0.3265, 0.6726, 0.9628], ["O", 0.8583, 0.5719, 0.9107], ["O", 0.4942, 0.5031, 0.9637], ["O", 0.457, 0.0163, 0.8595], ["Sm", 0.1948, 0.4987, 0.6792], ["Sm", 0.3753, 0.861, 0.6776], ["O", 0.003, 0.5788, 0.8171], ["O", 0.032, 0.0971, 0.7754], ["O", 0.5811, 0.4298, 0.7044], ["Sm", 0.1551, 0.1702, 0.6806], ["Sc", 0.8214, 0.8457, 0.8614], ["Sc", 0.3378, 0.5168, 0.9394], ["O", 0.6574, 0.1283, 0.9111], ["O", 0.1798, 0.3395, 0.9638], ["O", 0.8763, 0.2756, 0.7693], ["O", 0.6409, 0.6637, 0.8553], ["Sm", 0.2272, 0.2255, 0.8107], ["O", 0.3708, 0.4689, 0.824], ["O", 0.3408, 0.6812, 0.6484], ["O", 0.6862, 0.1643, 0.8203], ["Sm", 0.4917, 0.1923, 0.9303], ["Sm", 0.326, 0.8323, 0.9319], ["Sm", 0.589, 0.6724, 0.8075], ["O", 0.8342, 0.8346, 0.907], ["O", 0.5621, 0.9061, 0.7088], ["O", 0.2052, 0.0104, 0.7062]]}, "structure_after_r2scan": {"lattice_angstrom": [[9.228, 5.328, 0.0], [-9.228, 5.328, 0.0], [0.0, 0.0, 44.874]], "sites_fractional": [["Si", 0.0029, 0.5018, 0.6104], ["Si", 0.17, 0.8339, 0.6106], ["Si", 0.9951, 0.9978, 0.6114], ["Si", 0.1636, 0.3317, 0.6096], ["Si", 0.3351, 0.6699, 0.6106], ["Si", 0.3293, 0.1652, 0.6087], ["Si", 0.494, 0.4948, 0.6104], ["Si", 0.6645, 0.8311, 0.6103], ["Si", 0.5028, 0.006, 0.6098], ["Si", 0.6649, 0.3331, 0.6084], ["Si", 0.8262, 0.6611, 0.6109], ["Si", 0.8339, 0.1717, 0.6109], ["C", 0.168, 0.6678, 0.5965], ["C", 0.3331, 0.0003, 0.596], ["C", 0.1618, 0.164, 0.5963], ["C", 0.3308, 0.5004, 0.5967], ["C", 0.5005, 0.8359, 0.5968], ["C", 0.4972, 0.3317, 0.5956], ["C", 0.6628, 0.6637, 0.5965], ["C", 0.8314, 0.0008, 0.5974], ["C", 0.6681, 0.1686, 0.5956], ["C", 0.8344, 0.5004, 0.5966], ["C", 0.998, 0.8311, 0.5983], ["C", 0.9998, 0.3349, 0.5962], ["Si", 0.167, 0.6667, 0.5546], ["Si", 0.3333, 0.9998, 0.5543], ["Si", 0.1652, 0.1658, 0.5544], ["Si", 0.3328, 0.5003, 0.5547], ["Si", 0.5, 0.8337, 0.5547], ["Si", 0.4994, 0.333, 0.5541], ["Si", 0.6659, 0.6659, 0.5546], ["Si", 0.8331, 0.0004, 0.555], ["Si", 0.6671, 0.1667, 0.5542], ["Si", 0.8339, 0.5003, 0.5545], ["Si", 0.9995, 0.8328, 0.5552], ["Si", 0.9998, 0.3336, 0.5545], ["C", 0.1667, 0.5, 0.5407], ["C", 0.3333, 0.8333, 0.5407], ["C", 0.1667, 1.0, 0.5407], ["C", 0.3333, 0.3333, 0.5407], ["C", 0.5, 0.6667, 0.5407], ["C", 0.5, 0.1667, 0.5407], ["C", 0.6667, 0.5, 0.5407], ["C", 0.8333, 0.8333, 0.5407], ["C", 0.6667, 1.0, 0.5407], ["C", 0.8333, 0.3333, 0.5407], ["C", 0.0, 0.6667, 0.5407], ["C", 0.0, 0.1667, 0.5407], ["Si", 0.1667, 0.5, 0.4985], ["Si", 0.3333, 0.8333, 0.4985], ["Si", 0.1667, 1.0, 0.4985], ["Si", 0.3333, 0.3333, 0.4985], ["Si", 0.5, 0.6667, 0.4985], ["Si", 0.5, 0.1667, 0.4985], ["Si", 0.6667, 0.5, 0.4985], ["Si", 0.8333, 0.8333, 0.4985], ["Si", 0.6667, 1.0, 0.4985], ["Si", 0.8333, 0.3333, 0.4985], ["Si", 0.0, 0.6667, 0.4985], ["Si", 0.0, 0.1667, 0.4985], ["C", 0.1667, 0.6667, 0.4844], ["C", 0.3333, 0.0, 0.4844], ["C", 0.1667, 0.1667, 0.4844], ["C", 0.3333, 0.5, 0.4844], ["C", 0.5, 0.8333, 0.4844], ["C", 0.5, 0.3333, 0.4844], ["C", 0.6667, 0.6667, 0.4844], ["C", 0.8333, 0.0, 0.4844], ["C", 0.6667, 0.1667, 0.4844], ["C", 0.8333, 0.5, 0.4844], ["C", 0.0, 0.8333, 0.4844], ["C", 0.0, 0.3333, 0.4844], ["Si", 0.1667, 0.6667, 0.4423], ["Si", 0.3333, 0.0, 0.4423], ["Si", 0.1667, 0.1667, 0.4423], ["Si", 0.3333, 0.5, 0.4423], ["Si", 0.5, 0.8333, 0.4423], ["Si", 0.5, 0.3333, 0.4423], ["Si", 0.6667, 0.6667, 0.4423], ["Si", 0.8333, 0.0, 0.4423], ["Si", 0.6667, 0.1667, 0.4423], ["Si", 0.8333, 0.5, 0.4423], ["Si", 0.0, 0.8333, 0.4423], ["Si", 0.0, 0.3333, 0.4423], ["C", 1.0, 0.5, 0.4285], ["C", 0.1667, 0.8333, 0.4285], ["C", 0.0, 0.0, 0.4285], ["C", 0.1667, 0.3333, 0.4285], ["C", 0.3333, 0.6667, 0.4285], ["C", 0.3333, 0.1667, 0.4285], ["C", 0.5, 0.5, 0.4285], ["C", 0.6667, 0.8333, 0.4285], ["C", 0.5, 1.0, 0.4285], ["C", 0.6667, 0.3333, 0.4285], ["C", 0.8333, 0.6667, 0.4285], ["C", 0.8333, 0.1667, 0.4285], ["Si", 1.0, 0.5, 0.3863], ["Si", 0.1667, 0.8333, 0.3863], ["Si", 0.0, 0.0, 0.3863], ["Si", 0.1667, 0.3333, 0.3863], ["Si", 0.3333, 0.6667, 0.3863], ["Si", 0.3333, 0.1667, 0.3863], ["Si", 0.5, 0.5, 0.3863], ["Si", 0.6667, 0.8333, 0.3863], ["Si", 0.5, 1.0, 0.3863], ["Si", 0.6667, 0.3333, 0.3863], ["Si", 0.8333, 0.6667, 0.3863], ["Si", 0.8333, 0.1667, 0.3863], ["C", 0.1667, 0.6667, 0.3722], ["C", 0.3333, 0.0, 0.3722], ["C", 0.1667, 0.1667, 0.3722], ["C", 0.3333, 0.5, 0.3722], ["C", 0.5, 0.8333, 0.3722], ["C", 0.5, 0.3333, 0.3722], ["C", 0.6667, 0.6667, 0.3722], ["C", 0.8333, 0.0, 0.3722], ["C", 0.6667, 0.1667, 0.3722], ["C", 0.8333, 0.5, 0.3722], ["C", 0.0, 0.8333, 0.3722], ["C", 0.0, 0.3333, 0.3722], ["H", 0.1667, 0.6667, 0.3484], ["H", 0.3333, 0.0, 0.3484], ["H", 0.1667, 0.1667, 0.3484], ["H", 0.3333, 0.5, 0.3484], ["H", 0.5, 0.8333, 0.3484], ["H", 0.5, 0.3333, 0.3484], ["H", 0.6667, 0.6667, 0.3484], ["H", 0.8333, 0.0, 0.3484], ["H", 0.6667, 0.1667, 0.3484], ["H", 0.8333, 0.5, 0.3484], ["H", 0.0, 0.8333, 0.3484], ["H", 0.0, 0.3333, 0.3484], ["Si", 0.0031, 0.502, 0.0001], ["Si", 0.1733, 0.8333, 0.0007], ["Si", 0.9998, 0.9975, 0.9994], ["Si", 0.1663, 0.3326, 0.0012], ["Si", 0.3324, 0.667, 0.002], ["Si", 0.3333, 0.1685, 0.0008], ["Si", 0.5004, 0.4996, 0.001], ["Si", 0.6658, 0.8281, 1.0], ["Si", 0.5009, 0.001, 0.9994], ["Si", 0.6696, 0.3344, 0.9998], ["Si", 0.8347, 0.6662, 0.0013], ["Si", 0.8323, 0.1656, 0.0012], ["C", 0.1676, 0.6665, 0.0152], ["C", 0.3358, 0.0022, 0.0141], ["C", 0.165, 0.1652, 0.0142], ["C", 0.3337, 0.5, 0.0146], ["C", 0.5011, 0.834, 0.0137], ["C", 0.5022, 0.3339, 0.0139], ["C", 0.6672, 0.6646, 0.0147], ["C", 0.8332, 0.9975, 0.0136], ["C", 0.6661, 0.1666, 0.0141], ["C", 0.8349, 0.4997, 0.0141], ["C", 0.0038, 0.8335, 0.0136], ["C", 0.0003, 0.3333, 0.0142], ["Si", 0.1664, 0.6665, 0.0566], ["Si", 0.3339, 0.0005, 0.0561], ["Si", 0.1658, 0.1659, 0.0562], ["Si", 0.3333, 0.5, 0.0565], ["Si", 0.5004, 0.8339, 0.056], ["Si", 0.5008, 0.3335, 0.0561], ["Si", 0.6666, 0.6661, 0.0564], ["Si", 0.8334, 0.9993, 0.0559], ["Si", 0.666, 0.1666, 0.0561], ["Si", 0.8334, 0.4995, 0.0561], ["Si", 0.001, 0.8336, 0.0559], ["Si", 1.0, 0.3334, 0.0562], ["C", 0.1667, 0.5, 0.07], ["C", 0.3333, 0.8333, 0.07], ["C", 0.1667, 1.0, 0.07], ["C", 0.3333, 0.3333, 0.07], ["C", 0.5, 0.6667, 0.07], ["C", 0.5, 0.1667, 0.07], ["C", 0.6667, 0.5, 0.07], ["C", 0.8333, 0.8333, 0.07], ["C", 0.6667, 1.0, 0.07], ["C", 0.8333, 0.3333, 0.07], ["C", 0.0, 0.6667, 0.07], ["C", 0.0, 0.1667, 0.07], ["Si", 0.1667, 0.5, 0.1122], ["Si", 0.3333, 0.8333, 0.1122], ["Si", 0.1667, 1.0, 0.1122], ["Si", 0.3333, 0.3333, 0.1122], ["Si", 0.5, 0.6667, 0.1122], ["Si", 0.5, 0.1667, 0.1122], ["Si", 0.6667, 0.5, 0.1122], ["Si", 0.8333, 0.8333, 0.1122], ["Si", 0.6667, 1.0, 0.1122], ["Si", 0.8333, 0.3333, 0.1122], ["Si", 0.0, 0.6667, 0.1122], ["Si", 0.0, 0.1667, 0.1122], ["C", 0.1667, 0.6667, 0.1263], ["C", 0.3333, 0.0, 0.1263], ["C", 0.1667, 0.1667, 0.1263], ["C", 0.3333, 0.5, 0.1263], ["C", 0.5, 0.8333, 0.1263], ["C", 0.5, 0.3333, 0.1263], ["C", 0.6667, 0.6667, 0.1263], ["C", 0.8333, 0.0, 0.1263], ["C", 0.6667, 0.1667, 0.1263], ["C", 0.8333, 0.5, 0.1263], ["C", 0.0, 0.8333, 0.1263], ["C", 0.0, 0.3333, 0.1263], ["Si", 0.1667, 0.6667, 0.1683], ["Si", 0.3333, 0.0, 0.1683], ["Si", 0.1667, 0.1667, 0.1683], ["Si", 0.3333, 0.5, 0.1683], ["Si", 0.5, 0.8333, 0.1683], ["Si", 0.5, 0.3333, 0.1683], ["Si", 0.6667, 0.6667, 0.1683], ["Si", 0.8333, 0.0, 0.1683], ["Si", 0.6667, 0.1667, 0.1683], ["Si", 0.8333, 0.5, 0.1683], ["Si", 0.0, 0.8333, 0.1683], ["Si", 0.0, 0.3333, 0.1683], ["C", 1.0, 0.5, 0.1822], ["C", 0.1667, 0.8333, 0.1822], ["C", 0.0, 0.0, 0.1822], ["C", 0.1667, 0.3333, 0.1822], ["C", 0.3333, 0.6667, 0.1822], ["C", 0.3333, 0.1667, 0.1822], ["C", 0.5, 0.5, 0.1822], ["C", 0.6667, 0.8333, 0.1822], ["C", 0.5, 1.0, 0.1822], ["C", 0.6667, 0.3333, 0.1822], ["C", 0.8333, 0.6667, 0.1822], ["C", 0.8333, 0.1667, 0.1822], ["Si", 1.0, 0.5, 0.2244], ["Si", 0.1667, 0.8333, 0.2244], ["Si", 0.0, 0.0, 0.2244], ["Si", 0.1667, 0.3333, 0.2244], ["Si", 0.3333, 0.6667, 0.2244], ["Si", 0.3333, 0.1667, 0.2244], ["Si", 0.5, 0.5, 0.2244], ["Si", 0.6667, 0.8333, 0.2244], ["Si", 0.5, 1.0, 0.2244], ["Si", 0.6667, 0.3333, 0.2244], ["Si", 0.8333, 0.6667, 0.2244], ["Si", 0.8333, 0.1667, 0.2244], ["C", 0.1667, 0.6667, 0.2385], ["C", 0.3333, 0.0, 0.2385], ["C", 0.1667, 0.1667, 0.2385], ["C", 0.3333, 0.5, 0.2385], ["C", 0.5, 0.8333, 0.2385], ["C", 0.5, 0.3333, 0.2385], ["C", 0.6667, 0.6667, 0.2385], ["C", 0.8333, 0.0, 0.2385], ["C", 0.6667, 0.1667, 0.2385], ["C", 0.8333, 0.5, 0.2385], ["C", 0.0, 0.8333, 0.2385], ["C", 0.0, 0.3333, 0.2385], ["H", 0.1667, 0.6667, 0.2623], ["H", 0.3333, 0.0, 0.2623], ["H", 0.1667, 0.1667, 0.2623], ["H", 0.3333, 0.5, 0.2623], ["H", 0.5, 0.8333, 0.2623], ["H", 0.5, 0.3333, 0.2623], ["H", 0.6667, 0.6667, 0.2623], ["H", 0.8333, 0.0, 0.2623], ["H", 0.6667, 0.1667, 0.2623], ["H", 0.8333, 0.5, 0.2623], ["H", 0.0, 0.8333, 0.2623], ["H", 0.0, 0.3333, 0.2623], ["O", 0.0765, 0.2987, 0.8198], ["O", 0.2633, 0.0074, 0.8105], ["Sm", 0.2446, 0.0137, 0.7533], ["Sm", 0.5479, 0.4246, 0.7506], ["O", 0.8391, 0.8572, 0.8132], ["Sm", 0.1056, 0.29, 0.7447], ["O", 0.3314, 0.1786, 0.9646], ["O", 0.2535, 0.0239, 0.9138], ["O", 0.3227, 0.255, 0.7626], ["O", 0.7071, 0.9634, 0.7665], ["O", 0.9206, 0.6025, 0.7066], ["Sm", 0.6815, 0.1456, 0.747], ["O", 0.2702, 0.3733, 0.7068], ["O", 0.0142, 0.5063, 0.6472], ["Sm", 0.6109, 0.6336, 0.6803], ["O", 0.8254, 0.1652, 0.9652], ["O", 0.6631, 0.8226, 0.6466], ["O", 0.6622, 0.3342, 0.6446], ["O", 0.9697, 0.0928, 0.7146], ["O", 0.9929, 0.796, 0.8523], ["Sm", 0.2191, 0.5433, 0.8106], ["Sm", 0.1559, 0.1671, 0.9316], ["O", 0.8147, 0.0359, 0.8595], ["Sm", 0.0431, 0.5826, 0.7425], ["Sm", 0.7612, 0.9879, 0.9307], ["O", 0.8641, 0.3392, 0.8659], ["O", 0.4377, 0.753, 0.8052], ["O", 0.1733, 0.1479, 0.8612], ["Sm", 0.8641, 0.346, 0.9329], ["O", 0.6198, 0.2841, 0.7727], ["Sm", 0.4337, 0.4921, 0.8751], ["O", 0.5998, 0.6578, 0.7567], ["O", 0.4808, 0.4815, 0.6463], ["O", 0.6743, 0.3343, 0.9626], ["O", 0.8111, 0.6482, 0.6478], ["Sm", 0.4596, 0.9745, 0.8089], ["Sm", 0.8334, 0.3955, 0.6797], ["O", 0.43, 0.9633, 0.7574], ["O", 0.0022, 0.3919, 0.7122], ["O", 0.1681, 0.7429, 0.896], ["Sm", 0.492, 0.2129, 0.6773], ["O", 0.7631, 0.5728, 0.7994], ["Sm", 0.0385, 0.2566, 0.8708], ["Sc", 0.6819, 0.124, 0.866], ["O", 0.9866, 0.9923, 0.6487], ["O", 0.8378, 0.1848, 0.6473], ["Sm", 0.2314, 0.9684, 0.8655], ["Sm", 0.0212, 0.793, 0.9327], ["Sm", 0.8537, 0.8805, 0.747], ["Sm", 0.8027, 0.3798, 0.8062], ["Sm", 0.8631, 0.0839, 0.8053], ["O", 0.2271, 0.4026, 0.9024], ["Sm", 0.9924, 0.7909, 0.6767], ["Sm", 0.6727, 0.6153, 0.9292], ["Sm", 0.9748, 0.5899, 0.8703], ["O", 0.9582, 0.1864, 0.9157], ["Sm", 0.769, 0.0045, 0.6795], ["O", 0.0006, 0.9926, 0.9622], ["Sm", 0.4447, 0.751, 0.7475], ["O", 0.6624, 0.813, 0.9638], ["O", 0.027, 0.801, 0.7625], ["O", 0.4965, 0.0002, 0.9624], ["O", 0.4713, 0.6701, 0.9123], ["O", 0.3186, 0.1617, 0.645], ["O", 0.1576, 0.3243, 0.6461], ["O", 0.0081, 0.5064, 0.964], ["O", 0.5089, 0.023, 0.6462], ["O", 0.5105, 0.3885, 0.9061], ["Sc", 0.9594, 0.7499, 0.8057], ["O", 0.8178, 0.8151, 0.7004], ["O", 0.241, 0.6946, 0.715], ["O", 0.1822, 0.8344, 0.6472], ["O", 0.2273, 0.5346, 0.7639], ["O", 0.6594, 0.1554, 0.6991], ["O", 0.1913, 0.829, 0.9643], ["O", 0.8365, 0.6707, 0.965], ["O", 0.3253, 0.6638, 0.9649], ["O", 0.8546, 0.5638, 0.9107], ["O", 0.4933, 0.5017, 0.9642], ["O", 0.4601, 0.0078, 0.8599], ["Sm", 0.1924, 0.4978, 0.6786], ["Sm", 0.3707, 0.8622, 0.6792], ["O", 0.0333, 0.5984, 0.8153], ["O", 0.0417, 0.0845, 0.7761], ["O", 0.6021, 0.4187, 0.7043], ["Sm", 0.1606, 0.1652, 0.6785], ["Sc", 0.8372, 0.8518, 0.8628], ["Sc", 0.3336, 0.5117, 0.9417], ["O", 0.6515, 0.1189, 0.9104], ["O", 0.1757, 0.3375, 0.9645], ["O", 0.9009, 0.3051, 0.7716], ["O", 0.6521, 0.6731, 0.8597], ["Sm", 0.2359, 0.2134, 0.8109], ["O", 0.388, 0.46, 0.8241], ["O", 0.3398, 0.6806, 0.6476], ["O", 0.6869, 0.1421, 0.8196], ["Sm", 0.4912, 0.1917, 0.9309], ["Sm", 0.3599, 0.8229, 0.9298], ["Sm", 0.6062, 0.6675, 0.8087], ["O", 0.8543, 0.8494, 0.9078], ["O", 0.5465, 0.819, 0.7025], ["O", 0.2639, 0.0276, 0.7027]]}, "definitions": "The barrier for holes is the channel's valence edge less the insulator's, and that for electrons is the insulator's conduction edge less the channel's. By our own rule, the glass's valence edge passes over one filled level for every 20 anions, which in oxides usually puts it 0.2 to 0.7 eV under the highest, and with nitrogen can put it further. Its conduction edge passes over up to as many empty levels that are spread over fewer than ten atoms.", "notes_on_the_results": {"caveats": ["Half or more of this design's stacks partly crystallised, so its mean barriers aren't those of a wholly amorphous insulator."]}, "run_times": ["r²SCAN and HSE06 on the channel's crystal in our DFT code (8 atoms): 8 s on 16 vCPUs (Intel Xeon).", "melt, quench and vibrations of the glass with PET-MAD, 6 runs (95 atoms): 915 to 1,081 s each on 4 vCPUs (AMD EPYC, Intel Xeon).", "r²SCAN relaxation of the glass in our DFT code, 6 runs (95 atoms): 139 to 504 s each on 16 vCPUs (Intel Xeon).", "levels of the glass in our DFT code, once with HSE06 and twice with dielectric-dependent PBE0, 6 runs (95 atoms): 301 to 598 s each on 16 vCPUs (AMD EPYC, Intel Xeon).", "melt and quench of the insulator on the channel with PET-MAD, 10 runs (270 atoms): 989 to 1,342 s each on 16 vCPUs (AMD EPYC).", "r²SCAN relaxation of the stack in our DFT code, 10 runs (366 atoms): 216 to 418 s each on 16 vCPUs (AMD EPYC, Intel Xeon)."]}